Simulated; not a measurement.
{"formula": "Sc2Nb3Ge4", "space_group": "Pnma", "property": "Bader charges", "method": {"name": "r²SCAN, with Bader's analysis of the density", "program": "our DFT code", "known_error": "In our tests on over 100 crystals, our DFT code's and VASP's mean charges of an element differed by 0.01 e in the median, and by about 0.3 e at most, in perchlorates, where our DFT code's match a calculation with all the electrons."}, "notes": ["Sites are numbered by element in the order of the structure's list, and are given only where an element's atoms differ by 0.05 e or more.", "A Bader charge is not an oxidation state: in a salt it's usually smaller, and in an alloy it also counts how the atoms share the space.", "Our own script averages the atoms' charges, and gives any maximum of the density on a bond between two like atoms of a non-metal or metalloid to those atoms.", "Electrons between the atoms, as in an electride, count as an atom's unless the density has a maximum there."], "structure": {"cell": {"a": 6.829, "b": 13.271, "c": 7.006}, "sites": [["Sc", "8d", 0.0066, 0.0947, 0.1772], ["Nb", "4c", 0.1667, 0.25, 0.5111], ["Nb", "8d", 0.157, 0.6261, 0.3282], ["Ge", "4c", 0.0431, 0.25, 0.8884], ["Ge", "4c", 0.3072, 0.25, 0.1469], ["Ge", "8d", 0.1821, 0.0396, 0.5342]], "relaxed_in": "r²SCAN", "starting_structure": "a calculated one from the Materials Project"}, "values": {"mean_charges_e": {"Sc": 1.52, "Nb": 0.77, "Ge": -1.34}, "charges_of_unlike_sites_e": {"Nb1": 0.69, "Nb2": 0.81, "Ge1": -1.25, "Ge2": -1.3, "Ge3": -1.4}, "mean_basin_volumes_Å3": {"Sc": 11.5, "Nb": 16.1, "Ge": 21.9}}, "ground_state": {"method": "r²SCAN", "program": "our DFT code", "energy_above_hull_meV_per_atom": 0, "magnetic_order": "none"}, "run_times": {"this_property": ["Our DFT code, r²SCAN single point with Bader charges (36 atoms, 144 k-points): 64 s on 16 vCPUs (AMD EPYC)."]}}